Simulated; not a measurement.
{"formula": "ReTe2", "space_group": "P-1", "property": "spin–orbit splittings at the band edges", "method": {"name": "r²SCAN with spin–orbit coupling", "program": "dft", "known_error": "In our tests on 11 semiconductors with no atom heavier than tellurium, r²SCAN's split-off energies were typically 5% under the measured ones (in Carrier and Wei, arXiv:cond-mat/0403409), while its gaps are usually too narrow, and its spin splittings have had only one test against measurement (Sakano et al., arXiv:1205.3005)."}, "notes": ["The bands, and so the gap, were made self-consistent with spin–orbit coupling, with no atom moved.", "The crystal has an inversion, which with time reversal keeps every level twofold, so no band's spins are split.", "Coordinates of k are in the reciprocal axes of the conventional cell.", "The remaining notes are on the crystal's structure and ground state.", "Without spin–orbit coupling, a narrow gap in r²SCAN+rVV10 of a compound of Sb, Te, Hg or Tl can be too wide as well as too narrow."], "values": {"r²SCAN_gap_without_the_coupling_eV": 0.56, "r²SCAN_gap_with_the_coupling_eV": 0.5, "valence_top_at": "near k = (−0.27, 0.13, 0.07)", "conduction_bottom_at": "near k = (0.25, −0.6, 0.19)", "valence_spin_splitting_meV": 0, "valence_spin_splitting_coefficient_α_eV_Å": 0, "conduction_spin_splitting_meV": 0, "conduction_spin_splitting_coefficient_α_eV_Å": 0}, "structure": {"cell": {"a": 7.038, "b": 7.18, "c": 7.359, "alpha": 92.04, "beta": 104.47, "gamma": 118.98}, "sites": [["Re", "2i", 0.0133, 0.202, 0.0043], ["Re", "2i", 0.4287, 0.1787, 0.01], ["Te", "2i", 0.2209, 0.8366, 0.744], ["Te", "2i", 0.2505, 0.1168, 0.2946], ["Te", "2i", 0.2528, 0.6362, 0.1875], ["Te", "2i", 0.2782, 0.394, 0.785]], "relaxed_in": "r²SCAN+rVV10", "starting_structure": "a calculated one from the Alexandria database"}, "ground_state": {"method": "r²SCAN+rVV10", "program": "dft", "energy_above_hull_meV_per_atom": 57, "magnetic_order": "none"}, "notes_on_the_results": {"notes": ["Without the coupling, neither edge is a threefold level that lies clear of the other bands, so no split-off energy is given."]}, "run_times": {"this_property": ["r²SCAN single point (12 atoms, 36 k-points): 13 s on 4 vCPUs (AMD EPYC).", "r²SCAN single point (12 atoms, 150 k-points): 14 s on 16 vCPUs (AMD EPYC).", "r²SCAN single point with band energies, 3 runs (12 atoms, 80 k-points): from 12 s (bands at 45 k-points) to 29 s (bands at 246 k-points) on 16 vCPUs (AMD EPYC), summing to 53 s.", "r²SCAN+SOC single point with band energies (12 atoms, 60 k-points, with a search for the band edges over many further k-points): 45 s on 16 vCPUs (AMD EPYC).", "Together these used 31 vCPU-minutes."]}}